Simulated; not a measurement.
{"formula": "Sc2PtAu", "space_group": "P4/mmm", "property": "orbital make-up of the electronic states", "method": {"name": "r²SCAN, with Löwdin's projections of the states", "program": "our DFT code", "known_error": "In our tests on 61 crystals, our DFT code and VASP agreed within 0.05 eV on a centre and 1 point on a share nine times in ten, but another choice of orbitals often changes a share by 10 to 60% of itself, and typically moves a centre by 0.1 eV, or by 0.3 for an early metal's d and 0.7 for a metal's p."}, "notes": ["Our DFT code projects the states on free atoms' orbitals, made orthogonal by Löwdin's method, and our own script averages over energy, so counts and shares are approximate.", "A shell's centre is the mean energy of the middle 80% of its filled states, over all its element's atoms, and its marks are the means around their 10% and 90% points. Its count includes its share of the bonds, so a formally empty shell has one too.", "Energies are from the Fermi level, and states are counted down to −12 eV, or −17 for Sc 3d. A shell may have gaps between its marks, so its centre is a mean and needn't be a level. Weight in a distant band can pull a mark far out, and the centre too.", "Densities of states are of both spins, and are converged to about 5%, except beside narrow peaks and in dips. Those at the Fermi level are averaged over about 0.1 eV, so beside a steep edge they take in its tail.", "The rest of the states lies in shells that aren't named, such as most elements' outer s, or in no orbital, as between the atoms. Most metals' empty p shells aren't projected on, so their neighbours' counts and shares take in part of that weight.", "The d shell of Sc is wide enough to take in part of the neighbours' states, so its weight in the filled states and at the Fermi level can be too high.", "These states are calculated without spin–orbit coupling, which would split Au 5d and Pt 5d."], "values": {"filled_shells": {"Sc 3d": {"electrons_per_atom": 1.8, "centre_eV": -2.77, "lower_mark_eV": -5.6, "upper_mark_eV": -0.3}, "Pt 5d": {"electrons_per_atom": 9.0, "centre_eV": -3.83, "lower_mark_eV": -5.0, "upper_mark_eV": -2.4}, "Au 5d": {"electrons_per_atom": 9.6, "centre_eV": -5.17, "lower_mark_eV": -5.9, "upper_mark_eV": -3.8}}, "states_at_the_fermi_level_per_eV_per_atom": 0.59, "mean_states_per_eV_per_atom_in_ranges_from_the_fermi_level": {"−1.5 to 0 eV": 0.49, "−0.3 to 0 eV": 0.61, "0 to 0.3 eV": 0.63, "0 to 1.5 eV": 1.1}, "shares_at_the_fermi_level_percent": {"Sc 3d": 55, "Pt 5d": 10, "Au 5d": 4, "the rest": 30}, "states_at_the_fermi_level_per_eV_per_atom_of_its_element": {"Sc 3d": 0.66, "Pt 5d": 0.24, "Au 5d": 0.1}}, "structure": {"cell": {"a": 3.322, "c": 6.719}, "sites": [["Sc", "2g", 0, 0, 0.2399], ["Pt", "1c", 0.5, 0.5, 0], ["Au", "1d", 0.5, 0.5, 0.5]], "relaxed_in": "r²SCAN", "starting_structure": "a calculated one from the Alexandria database"}, "ground_state": {"method": "r²SCAN", "program": "our DFT code", "energy_above_hull_meV_per_atom": 10, "magnetic_order": "none"}, "notes_on_the_results": {"notes": ["Within 1.5 eV of the Fermi level the density of states, per eV and atom and averaged over about 0.1 eV, is highest (1.58) at +1.30 eV. Within 1.5 eV of the Fermi level it is lowest (0.17) at the lower end of that range."]}, "run_times": {"this_property": ["Our DFT code, r²SCAN single point with density of states (4 atoms, 726 k-points, 4,000-point k-mesh for the density of states): 24 s on 4 vCPUs (AMD EPYC)."]}}